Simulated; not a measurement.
{"formula": "Ca5Mg4Ag", "space_group": "P4/mmm", "property": "Bader charges", "method": {"name": "r²SCAN, with Bader's analysis of the density", "program": "our DFT code", "known_error": "In our tests on over 100 crystals, our DFT code's and VASP's mean charges of an element differed by 0.01 e in the median, and by about 0.3 e at most, in perchlorates, where our DFT code's match a calculation with all the electrons."}, "notes": ["Sites are numbered by element in the order of the structure's list, and are given only where an element's atoms differ by 0.05 e or more.", "A Bader charge is not an oxidation state: in a salt it's usually smaller, and in an alloy it also counts how the atoms share the space.", "Our own script averages the atoms' charges, and gives any maximum of the density on a bond between two like atoms of a non-metal or metalloid to those atoms.", "Electrons between the atoms, as in an electride, count as an atom's unless the density has a maximum there."], "values": {"mean_charges_e": {"Ca": 1.22, "Mg": -1.13, "Ag": -1.61}, "charges_of_unlike_sites_e": {"Ca1": 1.2, "Ca2": 1.19, "Ca3": 1.27, "Mg1": -1.19, "Mg2": -1.06}, "mean_basin_volumes_Å3": {"Ca": 17.7, "Mg": 42.6, "Ag": 40.3}}, "structure": {"cell": {"a": 3.851, "c": 20.163}, "sites": [["Ca", "1a", 0, 0, 0], ["Ca", "2g", 0, 0, 0.2064], ["Ca", "2g", 0, 0, 0.4127], ["Mg", "2h", 0.5, 0.5, 0.1035], ["Mg", "2h", 0.5, 0.5, 0.3083], ["Ag", "1d", 0.5, 0.5, 0.5]], "relaxed_in": "r²SCAN", "starting_structure": "a calculated one from the Alexandria database"}, "ground_state": {"method": "r²SCAN", "program": "our DFT code", "energy_above_hull_meV_per_atom": 40, "magnetic_order": "none"}, "run_times": {"this_property": ["Our DFT code, r²SCAN single point with Bader charges (10 atoms, 324 k-points): 27 s on 4 vCPUs (AMD EPYC)."]}}